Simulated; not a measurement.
{"formula": "NbCoIrGa", "space_group": "I-4m2", "property": "magnetic ground state among collinear orders", "method": {"name": "r²SCAN", "program": "dft", "known_error": "On metals of V to Ni other than oxides and halides in our tests, it told rightly whether a magnet has a net moment or is an antiferromagnet in 82 of 96, made strong magnets' net moments 14% too large on average, and gave moments to 13 of 22 that have no magnetic order. Its competing phases and elements may have used any of our builds. Put on one zero, their energies agreed within 0.13 meV per atom in nine of ten, but about one magnetic run in fifty ended in another state."}, "notes": ["The values leave out spin–orbit coupling.", "r²SCAN puts the magnetic metals Cr, Fe and Co too low in energy beside many of their compounds, so one that has been made can seem unstable, most of all where that element is among its competing phases."], "caution": "Some of these results are doubtful; see the notes after them.", "values": {"magnetic_order": "none", "kind_of_order_is_decided_in_this_method": true, "net_moment_μB_per_formula_unit": 0.0, "list_of_orders": [{"order": "no moments", "energy_meV_per_magnetic_atom": 0}, {"order": "spins opposed in none of the Co–Co pairs at 3.93 Å and all at 4.56 Å (0.5 μB on Co)", "energy_meV_per_magnetic_atom": 1.0}]}, "structure": {"cell": {"a": 3.934, "c": 7.225}, "sites": [["Nb", "2a", 0, 0, 0], ["Co", "2c", 0, 0.5, 0.25], ["Ir", "2d", 0, 0.5, 0.75], ["Ga", "2b", 0, 0, 0.5]], "relaxed_in": "r²SCAN", "starting_structure": "a calculated one from the Alexandria database"}, "ground_state": {"method": "r²SCAN", "program": "dft", "energy_above_hull_meV_per_atom": 80}, "notes_on_the_results": {"notes": ["By their coarse meshes of k-points, the list's energies can be several meV off.", "This is the lowest state found from six collinear starts. The list's distances and energies, per Co, are from rougher runs with fewer k-points, on the structure relaxed from parallel spins."]}}